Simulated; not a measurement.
{"fragment": "CH2NCC", "formula": "C3H2N", "face": "NiSi(111)", "about": "Part of a network of reactions for the thermal atomic layer deposition of NiSi on itself. The slab was cut from the crystal at rev-vdW-DF2's lattice (a = 5.156, b = 3.364, c = 5.600 Å), and is 8.2 Å thick, with its lowest 57% of atoms held and Ni and Si outermost. In rev-vdW-DF2 it had the lowest surface energy, by only 1 to 3%, of 39 endings of 9 low-index faces that aren't polar, each in its smallest cell, at chemical potentials midway between those of the film's equilibria with its two neighbouring solids. In rev-vdW-DF2's tests of this slab with Cl, CO and an adatom, a finer k-mesh than the energies' moved an energy of adsorption by up to 0.01 eV (0.8%), a wider cell (where the site was the same) by 0.009 eV (0.7%), and more held layers by 0.03 eV (2.3%), where the percentages are of those energies' mean size.", "method": "Plane-wave PAW DFT. rev-vdW-DF2 made the structures and vibrations, from starts that learned potentials proposed, and r²SCAN+rVV10, optB88-vdW and RPBE are single points on those structures. optB88-vdW is close kin to rev-vdW-DF2, so their agreement shows little, and RPBE has no dispersion, so it binds large fragments too weakly. A star marks what is adsorbed. Each fragment is alone in its cell on a clean face, where a film that grows is crowded and rough. Energies are electronic, with no zero-point energy unless they say so. The slab is Ni42Si48, with its lowest 51 atoms held, in a cell of 1.16 nm² by 22.5 Å, with a dipole correction. Its k-mesh is 2×2 shifted for structures and 3×3 shifted for energies, which are extrapolated from a Gaussian smearing of 0.2 eV. Each energy had a search for lower electronic states. rev-vdW-DF2's also tested for a magnet, and the other methods have spin only where it found one. Free molecules and solids were relaxed in rev-vdW-DF2 too, in cells and meshes of their own, and each method has one cutoff for them and the slab. Atoms count as bonded within 1.22 times the sum of their covalent radii plus 0.1 Å, and hollows of different stacking aren't told apart. Wavenumbers are with the slab held still, so by the reduced mass the stretch of a bond to one of its atoms is too low, by up to about half where that atom is much the lighter.", "search": "The learned potential PET-MAD relaxed 112 starts, which were made by docking it at random sites. It then tried 64 changes to the lowest. Another learned potential relaxed 144 more starts. DFT relaxed 3 of the proposed structures.", "known_errors": ["Against 9 binding energies of H, O and small molecules on Ru, Rh and Ir, derived from measurements, the mean absolute error was 0.33 eV (29% of the mean size) in rev-vdW-DF2, 0.49 (43%) in r²SCAN+rVV10, 0.33 (29%) in optB88-vdW and 0.29 (25%) in RPBE. In rev-vdW-DF2, all of them were too strong. RPBE's error is mostly that of NH₃ and two alkanes, which it binds too weakly or not at all. In rev-vdW-DF2, 7 differences between them of over 0.2 eV (0.61 on average) were 25% off, and 100% had the right sign. So rev-vdW-DF2 missed our pass mark (0.2 eV and 25%, with differences under 50% off and 85% right in sign). Trends between faces are barely tested. No measured case had a halogen, a precursor or a large ligand, or was on Mo or a compound.", "A random 75 early fragments were searched again, about three times as hard and from another seed. In rev-vdW-DF2 that found a state over 0.1 eV lower (3% of a mean formation energy) in 6 of them, by at most 0.8 eV. The larger ones among them had had about 50 to 65 starts on PET-MAD, where later ones have 112."], "first_starts_that_became_something_else_on_PET-MAD": {"cyclo[CCCH2N]*": 1}, "formation_energy_eV": {"reaction": "3 CH4(g) + NH3(g) → CH2NCC* + 6.5 H2(g)", "rev-vdW-DF2": 4.51, "r²SCAN+rVV10": 4.82, "optB88-vdW": 4.5, "RPBE": 6.03, "range": "1.53 eV, 31% of their mean size (0.32 eV without RPBE)", "signs": "agree"}, "in_rev-vdW-DF2": {"bonded": "C to 1 Ni and 2 Si; C to 1 Si; N to 1 Si; C to 1 Ni", "bonds_to_the_slab_Å": {"C1–Si(s)": [1.88, 1.91], "C1–Ni(s)": [2.11], "C2–Si(s)": [1.89], "N3–Si(s)": [1.85], "C4–Ni(s)": [1.99]}, "own_bonds_Å": {"C1–C2": 1.43, "C2–N3": 1.38, "N3–C4": 1.43, "C4–H5": 1.1, "C4–H6": 1.1}, "bader_charge_e": -2.79, "bader_charges_e": {"C1": -1.43, "C2": -0.22, "N3": -1.38, "C4": 0.17, "H5": 0.03, "H6": 0.04}, "work_function_eV": {"clean": 4.92, "with_it": 4.67}, "d_band_centre_of_the_bonded_atoms_when_clean_eV": -2.1, "largest_move_of_a_slab_atom_Å": 0.36, "poses_and_their_eV_above_it_on_the_structures_mesh": [["C to 1 Ni and 2 Si; C to 1 Si; N to 1 Si; C to 1 Ni", 0.0], ["C to 1 Ni and 2 Si; C to 1 Ni and 1 Si; N to 1 Si; C to 1 Si", 0.2], ["C to 1 Ni and 2 Si; C to 1 Ni and 1 Si; N to 1 Si; C to 1 Si", 0.25]], "structure_Å": "C1 0.00 0.00 0.32; C2 0.03 -1.39 0.66; N3 -1.11 -2.08 1.01; C4 -2.23 -1.36 1.55; H5 -1.91 -0.46 2.09; H6 -2.86 -2.00 2.17; Ni(s) 0.65 -0.71 -1.56; Si(s) -1.56 0.51 -0.59; Si(s) 1.61 0.90 -0.17; Si(s) 1.55 -2.27 -0.01; Si(s) -1.68 -3.40 -0.16; Ni(s) -3.30 -1.13 -0.10"}, "run_times": ["a search for a fragment's poses with the learned potential PET-MAD (96 atoms): 1,192 s on 16 vCPUs (Intel Xeon).", "relaxations with a learned potential, and not DFT (96 atoms): 18 s on one shared H100.", "rev-vdW-DF2 relaxation of a slab, 4 runs (90 to 96 atoms): 40 to 87 s each on 16 vCPUs (AMD EPYC, Intel Xeon).", "rev-vdW-DF2 single point on a slab, with a search for lower electronic states, 3 runs (90 to 96 atoms): 17 to 251 s each on 16 vCPUs (AMD EPYC).", "r²SCAN+rVV10 single point on a slab, with a search for lower electronic states, 2 runs (90 to 96 atoms): 106 to 279 s each on 16 vCPUs (AMD EPYC, Intel Xeon).", "optB88-vdW single point on a slab, with a search for lower electronic states, 2 runs (90 to 96 atoms): 37 to 43 s each on 16 vCPUs (AMD EPYC).", "RPBE single point on a slab, with a search for lower electronic states, 2 runs (90 to 96 atoms): 27 to 50 s each on 16 vCPUs (AMD EPYC, Intel Xeon).", "rev-vdW-DF2 force constants of an adsorbate by finite differences in the DFT code (96 atoms): 1,570 s on 16 vCPUs (Intel Xeon)."]}